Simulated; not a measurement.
{"formula": "ZrNbRh6", "space_group": "P6_3/mmc", "property": "optical response and colour of a metal", "method": {"name": "r²SCAN", "program": "dft", "known_error": "In our tests on 21 metals, its reflectance near 633 nm missed the measured one by 4 percentage points in the median, but by 19 to 28 in copper, TiN and AuAl₂, and in an earlier test by 38 in VN."}, "notes": ["The spectrum is that of independent particles, without local fields or spin–orbit coupling. The free electrons' damping isn't calculated, but taken as 0.1 eV. The transitions between bands are smeared by 0.1 eV, and their lifetimes, which would smooth peaks and dips, are left out.", "A reflectance is a flat surface's at normal incidence, and the colour is that of its mirror reflection in daylight. They and ε are means over polarisations. The film is free-standing and has that mean ε, and the sunlight is AM1.5G. The sphere is far smaller than the wavelength, and a value for a range is a mean over photon energy. The dip is the lowest clear local minimum from 390 to 750 nm, and its place is only rough.", "The lowest plasmon is taken as the first energy at which ε₁ rises through zero with an ε₂ under 2, or under 5 if that zero is sharp. The strongest peak of energy loss can lie far higher. Over 8 eV ε₁ often grazes zero, so the plasmon can be many eV wide, and another zero could have counted. Its energy hasn't been tested against measurement."], "values": {"unscreened_plasma_energy_of_free_electrons_eV": 4.91, "least_unscreened_plasma_energy_over_polarisations_eV": 4.86, "polarisation_of_plasmon_and_onset": "none, as they are those of the mean ε", "lowest_plasmon_eV": 10.15, "interband_onset_eV": null, "reflectance_percent": {"450 nm": 62, "550 nm": 59, "633 nm": 57, "650 nm": 55}, "permittivity_at_633_nm": {"ε1": 11, "ε2": 31}, "dip_in_reflectance": {"wavelength_nm": 670, "reflectance_percent": 54}, "interband_ε2": {"0.5 eV": 103, "0.75 eV": 68, "1 eV": 47, "1.25 eV": 33, "1.5 eV": 29, "2 eV": 32, "3 eV": 30, "5 eV": 11}, "colour_CIELAB": {"L*": 81, "a*": -1, "b*": -3, "C*": 3}, "sunlight_absorbed_by_an_opaque_piece_percent": 37, "daylight_through_a_10_nm_film_percent": 12, "width_of_hyperbolic_range_eV": 0.0, "absorption_of_a_small_sphere_in_water_um2_per_um3": {"400 to 700 nm": 7.8, "700 to 1350 nm": 4.2}, "mean_interband_ε2_from_800_to_2500_nm": 52}, "structure": {"cell": {"a": 5.526, "c": 8.951}, "sites": [["Zr", "2c", "1/3", "2/3", 0.25], ["Nb", "2a", 0, 0, 0], ["Rh", "6g", 0.5, 0, 0], ["Rh", "6h", 0.8304, 0.6608, 0.25]], "relaxed_in": "r²SCAN", "starting_structure": "a calculated one, made by putting other elements into a structure from the Materials Project or the Crystallography Open Database and relaxing it with the learned potential PET-OMat"}, "ground_state": {"method": "r²SCAN", "program": "dft", "energy_above_hull_meV_per_atom": 13, "magnetic_order": "none"}, "notes_on_the_results": {"notes": ["The free electrons' plasma energy is 4.91 eV (4.9 across c and 5.0 along c). The mean ε₁ first rises through zero at 1.48 eV, but with an ε₂ of 30 that is too damped to count as a plasmon. The lowest zero that is sharp, or has little loss, is the plasmon at 10.15 eV.", "Up to 8 eV, the mean ε₂ of the transitions between bands has a local peak of 36 at 2.4 eV. It is already over 1 at 0.3 eV, the lowest energy that is looked at, so no onset is given. A clear window, in which it stays under 1 just above the plasmon, is looked for only where the plasmon lies under 5 eV.", "The absorption of a small sphere of it in water has no strong, clear peak between 0.5 and 5 eV, but rises to 39 μm² per μm³ by 5 eV. The sphere's plasmon needs ε₁ near −3.5 and a small ε₂.", "From 2.35 eV to 2.64 eV, ε₁ is negative for one polarisation and positive for another, and that is the widest of several such stretches. But to count as hyperbolic it has to be larger in size than ε₂ in both, and no such range is 0.05 eV wide. Within that stretch it comes nearest at 2.48 eV, where ε is 5.0 + 38i across c and −3.4 + 30i along c."]}, "run_times": {"this_property": ["r²SCAN single point with independent-particle optics (16 atoms, 320 k-points, 282 bands, k·p interpolation between the k-points): 3.0 min on 4 vCPUs (AMD EPYC)."]}}